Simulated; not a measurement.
{"formula": "C16H24CoN2O14S2", "space_group": "P-1", "property": "Bader charges", "method": {"name": "r²SCAN+rVV10, with Bader's analysis of the density", "program": "our DFT code", "known_error": "In our tests on over 100 crystals, our DFT code's and VASP's mean charges of an element differed by 0.01 e in the median, and by about 0.3 e at most, in perchlorates, where our DFT code's match a calculation with all the electrons."}, "notes": ["Sites are numbered by element in the order of the structure's list, and are given only where an element's atoms differ by 0.05 e or more.", "A Bader charge is not an oxidation state: in a salt it's usually smaller, and in an alloy it also counts how the atoms share the space.", "Our own script averages the atoms' charges, and gives any maximum of the density on a bond between two like atoms of a non-metal or metalloid to those atoms.", "The remaining notes are on the crystal's structure and ground state.", "Without a U, the gap in r²SCAN+rVV10 of a compound with moments on an open d shell can be several times too narrow.", "r²SCAN+rVV10 can choose the wrong magnetic order, or give one to a crystal that really has none."], "caution": "The crystal's structure or ground state is in some doubt; see the notes after the results.", "values": {"mean_charges_e": {"N": 0.29, "H": 0.37, "Co": 1.46, "C": 0.21, "O": -1.05, "S": 0.17}, "charges_of_unlike_sites_e": {"H1": 0.63, "H2": 0.13, "H3": 0.64, "H4": 0.64, "H5": 0.11, "H6": 0.63, "H7": 0.13, "H8": 0.63, "H9": 0.62, "H10": 0.09, "H11": 0.12, "H12": 0.09, "C1": 0.0, "C2": 0.01, "C3": 0.26, "C4": -0.2, "C5": 0.02, "C6": 0.01, "C7": 1.75, "C8": -0.14, "O1": -1.26, "O2": -1.24, "O3": -0.54, "O4": -0.51, "O5": -1.27, "O6": -1.24, "O7": -1.29}, "mean_basin_volumes_Å3": {"N": 7.1, "H": 3.7, "Co": 9.4, "C": 9.4, "O": 16.6, "S": 24.5}}, "structure": {"cell": {"a": 6.991, "b": 7.547, "c": 11.743, "alpha": 103.96, "beta": 101.6, "gamma": 104.46}, "sites": [["N", "2i", 0.1907, 0.7618, 0.3459], ["H", "2i", 0.0208, 0.8845, 0.1943], ["H", "2i", 0.0536, 0.3772, 0.2779], ["H", "2i", 0.1127, 0.677, 0.9667], ["H", "2i", 0.1193, 0.3789, 0.037], ["H", "2i", 0.1091, 0.1786, 0.4117], ["H", "2i", 0.1835, 0.065, 0.8293], ["H", "2i", 0.3933, 0.8881, 0.5788], ["H", "2i", 0.3904, -0.0062, 0.0943], ["H", "2i", 0.3922, 0.1209, 0.008], ["H", "2i", 0.3806, 0.474, 0.2118], ["H", "2i", 0.4018, 0.5221, 0.8445], ["H", "2i", 0.4549, 0.6935, 0.7131], ["Co", "1a", 0, 0, 0], ["C", "2i", 0.1385, 0.444, 0.3733], ["C", "2i", 0.1703, 0.3337, 0.4487], ["C", "2i", 0.2202, 0.6437, 0.4222], ["C", "2i", 0.2853, 0.4206, 0.5719], ["C", "2i", 0.3318, 0.7331, 0.5442], ["C", "2i", 0.3656, 0.622, 0.6189], ["C", "2i", 0.4441, 0.6694, 0.1096], ["C", "2i", 0.4848, 0.4325, 0.8017], ["O", "2i", 0.0101, 0.2822, 0.0511], ["O", "2i", 0.0405, 0.0238, 0.8321], ["O", "2i", 0.0994, 0.6833, 0.2353], ["O", "2i", 0.2567, 0.9377, 0.3911], ["O", "2i", 0.2931, 0.5698, 0.0194], ["O", "2i", 0.3265, 0.0854, 0.069], ["O", "2i", 0.4589, 0.1554, 0.8719], ["S", "2i", 0.3199, 0.2655, 0.6571]], "relaxed_in": "r²SCAN+rVV10", "starting_structure": "a measured one from the Crystallography Open Database"}, "ground_state": {"method": "r²SCAN+rVV10", "program": "our DFT code", "energy_above_hull_meV_per_atom": 266, "magnetic_order": "ferromagnetic", "kind_of_order_is_decided_in_this_method": false}, "notes_on_the_results": {"notes": ["The basins leave out 3% of the cell, where the density is under 0.001 electrons per bohr³.", "The remaining notes are on the crystal's structure and ground state.", "Its volume ends 6% smaller than in the measured structure from which it began. The calculation leaves out thermal and zero-point expansion.", "The magnetic order is undecided, since the lowest states are too close to rank with confidence."]}, "run_times": {"this_property": ["Our DFT code, r²SCAN+rVV10 single point with Bader charges (59 atoms, 96 k-points, spin-polarised): 3.5 min on 16 vCPUs (AMD EPYC)."]}}